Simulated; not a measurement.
{"material": "amorphous SiO₂/largely crystalline HfO₂ with an oxide layer of 75% Tc and 25% Ba", "family": "dipole layers between amorphous silica and largely crystalline hafnia", "design": {"dopant": "Tc", "codopant": "Ba", "share": 25}, "added_cations_1e14_per_cm2": {"Ba": 1.81, "Tc": 5.44}, "method": "Learned potentials made this structure. NEP89 quenched the two films, and PET-MAD relaxed them, and then, with every mass set to 25 u, melted the middle of the stack at 5000 K, held it at 3200 K for 4.5 ps, cooled it to 1400 K in 9 ps and then to 100 K, and relaxed it. r²SCAN at 500 eV (PAW, Γ point, dipole correction) then relaxed it for up to 12 steps, towards 0.12 eV/Å. Atoms tagged 0 stayed where the potentials put them, and those tagged 2 moved as one body. The undoped stacks' and crystalline oxides' values were calculated beforehand in the DFT code, with the same PAW files. A threshold shift is the vacuum step of a blank, which is the same stack with a layer of HfO₂, less this stack's. In trials with Tc alone, no chain of bonds joined the silica to the hafnia in 8 of 11 cells. The shift of such a cell is that of two separate faces with the oxide between them, and not of a bonded gate stack.", "check_against_measurements": "This method missed its check: for six elements, differences between mean shifts were 0.32 V off, where 0.25 was allowed and predicting no change gives 0.44. That supports a large change's direction, and not its size. The other quantities are unchecked. No measured shift was compared for Ba. No measured shift was compared for Tc.", "limits": "There is no silicon channel, gate metal or fixed charge, and the layer was put at the interface by hand. The potentials have no explicit long-range electrostatics. PET-MAD's energies favour large dipoles more than r²SCAN's do, so it probably exaggerates differences between layers. The slab's free faces can set its gap. The melt's height is fixed by an assumed volume for each oxide, which the added thickness mostly repeats.", "note": "This is one small glass. Its step scatters from glass to glass by 0.6 to 1.2 V, depending on the layer, so only the mean of many is a prediction. A state's shares are as the DFT code divides it among the atoms, and another division would give other shares.", "zero_of_the_shifts": "The blank only adds HfO₂ to HfO₂, which should shift nothing, yet its vacuum step lies 0.26 ± 0.05 V from that of the stack with no layer, for an unknown cause. So the zero of these shifts is unsure by about that much, and those from the blank were mostly more negative than the measured ones.", "r2SCAN": {"vacuum_step_hafnia_less_silica_eV": -1.191, "slab_gap_eV": 1.186, "highest_filled_state_shares": {"Si": 0.05, "O": 0.94, "Hf": 0.0, "Ba": 0.01, "Tc": 0.01}, "lowest_empty_state_shares": {"Si": 0.0, "O": 0.47, "Hf": 0.02, "Ba": 0.0, "Tc": 0.51}, "threshold_shift_V": -0.721, "largest_force_left_eV_per_angstrom": 0.114, "dopants": {"Ba": {"effective_coordination_number": 6.11, "oxygen_bond_angstrom": 2.73, "share_of_its_oxygens_on_Si": 0.46, "share_of_its_oxygens_on_Hf": 0.0}, "Tc": {"effective_coordination_number": 3.97, "oxygen_bond_angstrom": 1.731, "share_of_its_oxygens_on_Si": 0.04, "share_of_its_oxygens_on_Hf": 0.42}}, "Si_O_Si_bridges": 46, "oxygens_on_one_Si": 4, "O_O_bonds": 0}, "structure_from_the_learned_potentials": {"cell_angstrom": [10.5, 10.5, 32.0], "elements": "Si Si O O O O Si Si O Si Si Si O O Si O O O O O Si Si Si O Si Si O O Si Si O Si O O O O O Si Si O O O O O O O O O O O Si O Si O O O Si O O O Si O O O O O O O O Si Si O O O O O O O O Hf Hf O Hf Hf O O Hf O O Hf Hf O O O Hf O O O O O O O Hf O O Hf Hf Hf Hf O O Hf Hf O O O Hf Hf O O O O O O Hf O O Hf Hf O O O O Hf O O Hf O O O Hf O Hf O Ba Ba O Tc O O O O O Tc O O Tc O O O O O Tc O O O Tc O O O Tc O O O O", "tags": "0101000101110111110101010110000011101111000110111011010110100001100110101222221122222221122112121212111111122221122122211121221212122111112211111111111111111111111111111111111", "positions_angstrom": [[0.085, 1.847, 6.441], [0.952, 8.036, 9.407], [5.733, 1.923, 9.103], [2.368, 1.762, 13.674], [9.48, 2.924, 5.81], [9.494, 8.159, 6.381], [8.336, 3.964, 6.436], [10.032, 8.817, 11.841], [6.788, 7.422, 6.151], [3.844, 1.939, 13.194], [6.896, 1.348, 10.08], [5.572, 10.03, 12.007], [6.843, 3.628, 5.862], [3.614, 5.876, 11.399], [4.73, 7.11, 11.341], [4.11, 3.406, 12.481], [5.983, 6.366, 12.047], [10.44, 7.87, 13.094], [8.656, 5.58, 6.332], [8.266, 6.612, 13.258], [0.212, 9.227, 6.732], [0.112, 4.082, 11.441], [4.4, 2.756, 8.708], [9.776, 3.026, 12.388], [8.275, 7.118, 6.813], [8.828, 6.992, 9.836], [0.854, 8.817, 10.85], [4.267, 8.167, 5.369], [3.259, 9.254, 6.12], [3.869, 7.798, 8.488], [1.657, 8.867, 6.008], [5.261, 3.991, 6.123], [8.147, 1.689, 13.73], [8.026, 5.793, 10.604], [10.267, 5.564, 11.952], [4.216, 2.88, 5.498], [4.767, 8.589, 12.1], [8.273, 0.051, 13.589], [7.457, 5.74, 12.14], [3.692, 3.526, 9.934], [1.594, 2.156, 5.892], [10.28, 0.24, 6.245], [2.362, 7.375, 8.916], [4.794, 7.653, 9.812], [5.589, 1.139, 17.214], [8.092, 7.309, 8.433], [8.371, 1.465, 9.38], [4.523, 0.732, 12.3], [7.172, 2.245, 11.398], [3.715, 9.208, 7.69], [8.146, 2.805, 12.554], [8.823, 8.234, 10.887], [5.203, 6.975, 6.049], [7.483, 4.258, 12.799], [8.313, 3.641, 8.017], [8.529, 9.87, 14.983], [9.937, 6.339, 13.382], [0.012, 2.103, 8.042], [10.398, 6.784, 9.421], [4.516, 6.73, 7.488], [3.172, 1.799, 6.169], [5.078, 5.465, 5.423], [3.427, 1.845, 7.78], [1.713, 3.959, 11.533], [10.023, 3.704, 9.988], [3.462, 0.288, 5.612], [4.916, 3.97, 7.735], [6.783, 9.952, 13.115], [6.34, 10.392, 10.592], [9.313, 2.744, 8.911], [3.304, 4.244, 11.343], [0.502, 9.185, 8.35], [4.232, 5.589, 18.978], [4.301, 4.272, 24.818], [1.824, 2.517, 26.575], [4.633, 6.022, 26.629], [9.883, 2.514, 26.63], [1.824, 6.019, 26.576], [8.271, 0.875, 21.03], [4.191, 5.934, 21.235], [3.19, 9.519, 25.102], [7.073, 9.52, 26.574], [5.778, 7.768, 26.204], [0.527, 4.264, 26.205], [4.301, 0.77, 24.818], [1.773, 7.769, 24.617], [0.526, 7.765, 26.204], [8.153, 2.513, 23.043], [2.592, 7.42, 14.41], [0.529, 0.765, 26.205], [8.441, 9.518, 25.102], [2.91, 0.912, 21.104], [2.961, 6.071, 22.969], [9.553, 0.766, 24.817], [4.146, 2.553, 21.349], [7.023, 7.765, 24.617], [0.305, 2.499, 22.462], [1.824, 9.517, 26.575], [8.195, 9.624, 22.993], [7.075, 6.02, 26.577], [4.151, 2.689, 19.189], [2.954, 9.418, 22.778], [6.796, 4.169, 22.501], [8.25, 9.244, 17.449], [2.835, 4.242, 21.091], [6.62, 7.814, 22.482], [1.454, 4.293, 22.498], [3.19, 6.021, 25.103], [5.776, 0.768, 26.205], [4.632, 9.518, 26.629], [7.071, 2.517, 26.574], [1.742, 8.157, 19.102], [9.441, 6.218, 21.297], [9.884, 6.016, 26.627], [1.773, 4.268, 24.619], [2.254, 5.234, 16.036], [8.44, 2.515, 25.103], [8.441, 6.016, 25.102], [4.63, 2.521, 26.631], [5.103, 7.813, 21.023], [5.58, 2.53, 22.841], [2.497, 7.116, 20.698], [9.551, 4.264, 24.818], [10.332, 4.355, 21.115], [3.19, 2.52, 25.102], [7.023, 0.767, 24.618], [2.8, 2.552, 23.013], [5.776, 4.269, 26.206], [9.427, 9.581, 21.41], [7.021, 4.27, 24.619], [5.687, 5.99, 22.699], [1.773, 0.77, 24.618], [9.552, 7.767, 24.815], [4.235, 9.754, 21.136], [8.679, 5.691, 19.364], [0.147, 0.645, 20.979], [6.81, 0.857, 22.509], [0.402, 6.143, 22.715], [4.302, 7.77, 24.816], [9.883, 9.516, 26.629], [1.515, 0.753, 22.49], [8.209, 5.845, 22.829], [1.607, 7.744, 22.472], [5.698, 9.601, 22.707], [0.69, 2.992, 15.076], [6.818, 8.029, 15.251], [5.408, 4.242, 20.956], [4.455, 0.867, 16.013], [0.404, 9.44, 22.795], [0.439, 6.521, 18.11], [4.352, 3.838, 16.762], [2.913, 1.159, 16.625], [8.01, 3.509, 20.85], [3.008, 6.744, 15.886], [0.268, 9.489, 18.454], [5.433, 0.874, 20.923], [9.463, 5.671, 17.809], [9.936, 2.433, 19.404], [3.162, 9.362, 19.472], [6.536, 4.043, 18.313], [2.575, 7.782, 17.255], [9.414, 10.208, 12.438], [9.82, 9.732, 16.934], [4.851, 1.905, 14.569], [4.708, 6.51, 15.886], [4.592, 9.721, 15.558], [9.486, 2.495, 20.985], [8.44, 6.421, 16.683], [9.779, 4.083, 17.333], [0.16, 7.93, 20.738], [4.852, 4.056, 18.357], [8.12, 7.876, 21.113], [0.111, 8.636, 15.926], [10.073, 0.891, 16.568], [10.378, 5.474, 14.604]]}, "structure_after_r2SCAN": {"cell_angstrom": [10.5, 10.5, 32.0], "elements": "Si Si O O O O Si Si O Si Si Si O O Si O O O O O Si Si Si O Si Si O O Si Si O Si O O O O O Si Si O O O O O O O O O O O Si O Si O O O Si O O O Si O O O O O O O O Si Si O O O O O O O O Hf Hf O Hf Hf O O Hf O O Hf Hf O O O Hf O O O O O O O Hf O O Hf Hf Hf Hf O O Hf Hf O O O Hf Hf O O O O O O Hf O O Hf Hf O O O O Hf O O Hf O O O Hf O Hf O Ba Ba O Tc O O O O O Tc O O Tc O O O O O Tc O O O Tc O O O Tc O O O O", "tags": "0101000101110111110101010110000011101111000110111011010110100001100110101222221122222221122112121212111111122221122122211121221212122111112211111111111111111111111111111111111", "positions_angstrom": [[0.085, 1.847, 6.441], [0.956, 8.036, 9.402], [5.733, 1.923, 9.103], [2.446, 1.762, 13.705], [9.48, 2.924, 5.81], [9.494, 8.159, 6.381], [8.336, 3.964, 6.436], [10.049, 8.826, 11.827], [6.788, 7.422, 6.151], [3.903, 1.952, 13.186], [6.903, 1.353, 10.073], [5.61, 10.031, 12.004], [6.843, 3.628, 5.862], [3.628, 5.879, 11.394], [4.745, 7.117, 11.339], [4.134, 3.418, 12.468], [5.998, 6.367, 12.032], [10.443, 7.882, 13.082], [8.656, 5.58, 6.332], [8.281, 6.61, 13.253], [0.212, 9.227, 6.732], [0.121, 4.085, 11.437], [4.4, 2.756, 8.708], [9.784, 3.031, 12.386], [8.275, 7.118, 6.813], [8.834, 6.996, 9.832], [0.87, 8.815, 10.843], [4.267, 8.167, 5.369], [3.259, 9.254, 6.12], [3.869, 7.798, 8.488], [1.657, 8.867, 6.008], [5.261, 3.991, 6.123], [8.154, 1.69, 13.718], [8.045, 5.795, 10.604], [10.28, 5.564, 11.956], [4.216, 2.88, 5.498], [4.798, 8.595, 12.099], [8.308, 0.057, 13.568], [7.471, 5.742, 12.136], [3.689, 3.522, 9.932], [1.594, 2.156, 5.892], [10.28, 0.24, 6.245], [2.362, 7.375, 8.916], [4.792, 7.668, 9.812], [5.85, 1.236, 17.135], [8.092, 7.309, 8.433], [8.374, 1.466, 9.371], [4.572, 0.743, 12.295], [7.184, 2.262, 11.384], [3.715, 9.208, 7.69], [8.151, 2.81, 12.55], [8.834, 8.242, 10.88], [5.203, 6.975, 6.049], [7.492, 4.262, 12.799], [8.313, 3.641, 8.017], [8.598, 9.88, 14.956], [9.954, 6.352, 13.377], [0.012, 2.103, 8.042], [10.403, 6.784, 9.419], [4.516, 6.73, 7.488], [3.172, 1.799, 6.169], [5.078, 5.465, 5.423], [3.427, 1.845, 7.78], [1.723, 3.96, 11.539], [10.025, 3.705, 9.988], [3.462, 0.288, 5.612], [4.916, 3.97, 7.735], [6.82, 9.948, 13.112], [6.371, 10.392, 10.588], [9.313, 2.744, 8.911], [3.314, 4.249, 11.337], [0.502, 9.185, 8.35], [4.31, 5.555, 19.007], [4.237, 4.174, 24.812], [1.76, 2.418, 26.569], [4.57, 5.923, 26.623], [9.819, 2.416, 26.624], [1.761, 5.921, 26.57], [8.251, 0.773, 21.037], [4.166, 5.848, 21.232], [3.127, 9.42, 25.096], [7.009, 9.422, 26.568], [5.714, 7.669, 26.198], [0.463, 4.166, 26.199], [4.237, 0.671, 24.812], [1.709, 7.671, 24.611], [0.462, 7.667, 26.198], [8.105, 2.418, 23.032], [2.572, 7.383, 14.382], [0.465, 0.667, 26.199], [8.378, 9.419, 25.096], [2.878, 0.814, 21.097], [2.898, 5.958, 22.956], [9.489, 0.668, 24.811], [4.116, 2.457, 21.319], [6.96, 7.667, 24.611], [0.241, 2.399, 22.458], [1.76, 9.419, 26.569], [8.137, 9.518, 22.977], [7.011, 5.922, 26.571], [4.217, 2.64, 19.17], [2.898, 9.335, 22.77], [6.755, 4.077, 22.505], [8.304, 9.261, 17.404], [2.807, 4.147, 21.074], [6.58, 7.718, 22.479], [1.435, 4.22, 22.489], [3.126, 5.923, 25.096], [5.712, 0.67, 26.199], [4.569, 9.42, 26.623], [7.007, 2.419, 26.568], [1.751, 8.054, 19.07], [9.422, 6.134, 21.291], [9.82, 5.917, 26.621], [1.709, 4.17, 24.613], [2.351, 5.121, 15.935], [8.376, 2.417, 25.097], [8.377, 5.918, 25.096], [4.567, 2.423, 26.624], [5.084, 7.717, 21.023], [5.528, 2.431, 22.822], [2.47, 7.017, 20.694], [9.487, 4.166, 24.812], [10.327, 4.271, 21.126], [3.127, 2.422, 25.096], [6.959, 0.669, 24.612], [2.742, 2.46, 22.988], [5.712, 4.171, 26.2], [9.391, 9.466, 21.414], [6.957, 4.171, 24.613], [5.632, 5.897, 22.715], [1.71, 0.672, 24.611], [9.488, 7.669, 24.809], [4.207, 9.654, 21.133], [8.712, 5.601, 19.352], [0.112, 0.558, 20.985], [6.762, 0.756, 22.502], [0.349, 6.072, 22.726], [4.238, 7.672, 24.81], [9.819, 9.417, 26.623], [1.492, 0.649, 22.486], [8.158, 5.734, 22.795], [1.57, 7.652, 22.462], [5.642, 9.505, 22.713], [0.697, 2.98, 15.024], [6.88, 8.042, 15.274], [5.395, 4.154, 20.957], [4.648, 0.943, 16.006], [0.352, 9.338, 22.788], [0.444, 6.431, 18.053], [4.534, 3.88, 16.784], [3.135, 1.266, 16.665], [7.998, 3.358, 20.829], [3.04, 6.668, 15.821], [0.316, 9.401, 18.414], [5.411, 0.766, 20.907], [9.466, 5.58, 17.782], [9.989, 2.345, 19.437], [3.158, 9.255, 19.455], [6.65, 4.026, 18.406], [2.608, 7.643, 17.237], [9.44, 10.228, 12.408], [9.886, 9.694, 16.884], [4.956, 1.956, 14.529], [4.747, 6.509, 15.782], [4.735, 9.788, 15.568], [9.467, 2.375, 21.004], [8.427, 6.358, 16.698], [9.784, 4.006, 17.265], [0.134, 7.836, 20.718], [4.967, 4.028, 18.4], [8.088, 7.775, 21.114], [0.137, 8.572, 15.88], [10.211, 0.84, 16.532], [10.394, 5.505, 14.612]]}, "run_times": ["melt and quench of 2 cells with the learned potential PET-MAD, 64 runs (175 atoms): 2,248 to 10,662 s each on 4 vCPUs (AMD EPYC, Intel Xeon).", "r²SCAN relaxation, 127 runs (175 atoms): 218 to 2,602 s each on 16 vCPUs (AMD EPYC, Intel Xeon).", "HSE06 single point, 2 runs (175 atoms): 895 to 1,028 s each on 16 vCPUs (AMD EPYC)."]}